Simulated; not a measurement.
{"property": "capture of carriers at a defect's level", "host": "wurtzite AlN", "formula": "AlN", "space_group": "P6_3mc", "defect": "B on a site of Al next to S on a site of N", "symbol": "B_Al–S_N", "level": "(+1/0)", "series": ["Capture at the levels of B_Al–S_N in wurtzite AlN", "Capture at the (+1/0) level of B_Al in wurtzite AlN, alone and with a neighbouring defect", "Capture at the (+1/0) level of S_N in wurtzite AlN, alone and with a neighbouring defect"], "method": "Every value is calculated by DFT, and not measured, in our plane-wave PAW DFT code. Each is under its method's name: the screened hybrid HSE06; DD-r²SCAN, which is r²SCAN with a share of 1/ε∞ = 0.236 of unscreened exact exchange; the middle-range hybrid HISS; or plain r²SCAN, whose gap is too narrow. The cell has 160 sites, on r²SCAN's lattice, with one mean-value k-point and smooth cutoffs centred on 480 eV (HSE06 and HISS) and 510 eV (DD-r²SCAN and r²SCAN). Each charge's start came from a search of many sites, shapes and spins in r²SCAN and HSE06, on an earlier build. HSE06 relaxed those starts. To find two states that a downhill path joins, one charge's structure is then given the other charge and relaxed. Each method relaxed both states at those spins, and followed each along the line through the minima, with closed shells kept unpolarised. Lower electronic states were searched for at both minima's structures, and not at the other points. The points take a looser SCF tolerance than the default, which moved a test's energy by under 0.2 meV. Where the carrier leaves its orbital on the defect, the difference of the two curves is extended as a straight line. Levels have Kumagai and Oba's correction (Phys. Rev. B 89, 195205), and count from that method's own band edges. The ions beyond the cell are added, as a second vibration that a point charge displaces, to the relaxation energies, Huang–Rhys factors, light, barriers and cross-sections. Cross-sections follow Alkauskas, Yan and Van de Walle (Phys. Rev. B 90, 075202), on each method's anharmonic curves. All take HSE06's electron–phonon coupling with the bands within 26 meV of the edge, uncorrected for the cell's charge, and a point charge's Sommerfeld factor at HSE06's harmonic mean mass. That analysis is by our own code. There is no spin–orbit coupling, dispersion term, vibrational entropy or narrowing of the gap by vibrations.", "lab_check": {"result": "This kind missed most of the marks that were set before it was compared with measurements. Only its levels passed. The figures are HSE06's, mostly for Si, Ge and GaN, and no gate oxide or silicon nitride was checked.", "levels": "Passed in HSE06 and DD-r²SCAN, and missed in the other two. 55 of 57 were found, and missed by 0.13 eV on average (10% of the gap), and by up to 0.67. DD-r²SCAN's missed by 0.13, HISS's by 0.18 and r²SCAN's by 0.28. Differences within a host missed by 0.14 eV, which is 90% of their mean size, though those over 0.2 eV had the right sign in 93% of pairs. The only three in oxides (Ga₂O₃ and ZnO) were all about 0.4 eV too shallow (34 to 71% of their depth). HSE06's gaps of GaN and AlN are 8% too narrow, and the other hybrids' 5 to 16% too wide. Oxides' gaps may be further off.", "relaxation_energies": "Missed. 20 were too large by 0.17 eV on average (53% of the measured mean), as an offset and not a factor, and the other hybrids' were larger still. In GaN about 0.07 eV of that comes from how the measured ones are defined. Changes within a host were good to 28%, and those over 0.1 eV had the right sign in 96% of pairs. Ten phonon energies were 37% too low, largely as they leave out the ions beyond the cell.", "light": "Missed. All 16 energies were too low, by 0.45 eV on average (17%; DD-r²SCAN's missed by 12% and HISS's by 11%) and by up to 1.3 in ZnO, though changes over 0.2 eV within a host all had the right sign. Ten widths in GaN were within 11% on average, but their order was unreliable.", "cross_sections": "Missed badly. 30 of 44 got a value. The 16 that release under three times their relaxation energy were off by a median factor of 10, and by up to 10⁵. The other 14 were off by a median factor of about 6,000, and by up to 10¹⁰ or more, nearly all too low, as were all 7 at attractive centres.", "barriers": "Missed. The cross-sections' own had a value for only 11, which missed by 0.02 eV on average, or as much as their size. Of the 16 classical barriers on the curves, 8 were under 0.1 eV, and the rest were 0.12 to 2.3 eV. So a high barrier or a small cross-section here doesn't show that the real capture is slow."}, "known_error": "A random sample, of 69 levels of 25 defects, was repeated in HSE06 in a cell about twice as large, at one k-point. In gaps over 2 eV the levels moved by 0.3% of the gap on average, the relaxation energies by 1.5% of their mean and the barriers by 5% of theirs. In narrower gaps those were 1.3%, 7% and 27%, the last mostly in a few cases. Cross-sections typically moved under twofold, but at worst by over 10⁵ (in Ge). By the later, fuller set of those repeats, about one in nine distances between the minima, and one in seven Huang–Rhys factors, moved by 10% or more. Searching 26 crossings in all coordinates changed their barriers by about 20% of their mean, and lowered 5 by over 0.1 eV. In a small cell, VASP's HSE06 repeated 172 sums of the two relaxation energies to 0.3% of their mean in the wider gaps, and to 0.5% in the narrower. In one more it ended in another electronic state, and was 55% higher. A barrier that rests on an extended curve is rough. Searching 61 defects again, with three times the random moves, found a lower state at 7 of their 183 stable charges (4%).", "definitions": "Q is the mass-weighted distance along the straight line from the higher charge's minimum (x = 0) to the lower's (x = 1). A charge's relaxation energy is its energy at the other's structure above its own minimum. Its phonon energy is from the cell's curvature along Q about that minimum, and its Huang–Rhys factor counts the phonons in its relaxation. A barrier on the curves is the least classical energy at which the two states meet, with the carrier at its band's edge. Tunnelling or a crossing off the line can make a real activation energy far lower, and a repulsive centre's field adds to it. Marcus's is (released − λ)²/4λ, for the mean relaxation energy λ, where the two are within twofold. A capture is inverted if it releases more than the final charge's relaxation energy. Light's energies are vertical ones, between the level and that band's edge. They're given where they lie in the gap and both charges keep the carrier on the defect, and don't show that it glows. A width is at half height, for a Gaussian. It takes one vibration along the line for all those in the cell, and so is narrower than they would give wherever soft and stiff ones both take part. A cross-section is for direct capture by many phonons alone, into one final structure, and is the coefficient over √(3kT/m), with the density-of-states mass. It leaves out capture through excited or hydrogen-like states, other vibrations, Auger capture and light, so a real one can be far larger. The carrier is taken to be in its band, though many oxides trap holes by themselves. A host's atom between the sites, with an empty site beside it, has sometimes just swung aside by about 1 Å, with its bonds whole. A small v is a vacancy.", "notes_with_values_in_HSE06_unless_they_name_another_method": ["Some of these results are doubtful; see the notes after them."], "band_gap_eV": {"HSE06": 5.59, "DD-r²SCAN": 6.65, "HISS": 6.62, "r²SCAN": 4.91}, "level_above_valence_band_eV": {"HSE06": 5.15, "DD-r²SCAN": 5.62, "HISS": 5.71, "r²SCAN": 4.5}, "distance_between_the_minima_u½Å": {"HSE06": 1.76, "DD-r²SCAN": 1.8, "HISS": 1.82, "r²SCAN": 1.76}, "longest_move_of_an_atom_Å": {"HSE06": 0.42, "DD-r²SCAN": 0.44, "HISS": 0.44, "r²SCAN": 0.42}, "part_of_each_relaxation_energy_from_ions_beyond_the_cell_eV": 0.2, "states": [{"charge": 1, "net_spin_μB": 0, "structure_in_HSE06": "One B lies 0.33 Å from a 4-fold site of Al, with 3 N at 1.60 Å and 1 S at 2.04 Å. One S lies on a 4-fold site of N, with 1 B at 2.04 Å, 3 Al at 2.23 to 2.27 Å and 3 N at 2.83 to 2.85 Å. Those two atoms are 2.04 Å apart.", "relaxation_energy_eV": {"HSE06": 1.64, "DD-r²SCAN": 1.82, "HISS": 1.84, "r²SCAN": 1.66}, "phonon_energy_meV": {"HSE06": 69, "DD-r²SCAN": 70, "HISS": 71, "r²SCAN": 68}, "Huang_Rhys_factor": {"HSE06": 23.0, "DD-r²SCAN": 25.0, "HISS": 25.0, "r²SCAN": 23.0}}, {"charge": 0, "net_spin_μB": 1, "structure_in_HSE06": "One B lies 0.75 Å from a 4-fold site of Al, with 3 N at 1.60 to 1.61 Å. One S lies on a 4-fold site of N, with 3 Al at 2.18 to 2.21 Å and 1 B at 2.52 Å. Those two atoms are 2.52 Å apart.", "relaxation_energy_eV": {"HSE06": 0.8, "DD-r²SCAN": 0.99, "HISS": 0.97, "r²SCAN": 0.84}, "phonon_energy_meV": {"HSE06": 58, "DD-r²SCAN": 63, "HISS": 64, "r²SCAN": 58}, "Huang_Rhys_factor": {"HSE06": 12.0, "DD-r²SCAN": 14.0, "HISS": 14.0, "r²SCAN": 13.0}}], "electron_capture": {"reaction": "B_Al–S_N(+1) + e⁻ → B_Al–S_N(0)", "centre": "attractive", "energy_released_eV": {"HSE06": 0.44, "DD-r²SCAN": 1.03, "HISS": 0.91, "r²SCAN": 0.41}, "barrier_on_the_curves_eV": {"HSE06": 0.08, "DD-r²SCAN": 0.0, "HISS": 0.0}, "Marcus's_barrier_eV": {"DD-r²SCAN": 0.03, "HISS": 0.04, "r²SCAN": 0.14}, "absorbed_light_that_frees_the_carrier_eV": {"HSE06": 2.09, "DD-r²SCAN": 2.84, "HISS": 2.74, "r²SCAN": 2.07}, "doubts_on_the_cross_section": "With the coupling at B_Al–S_N(+1) instead, HSE06 gives 1.7e-15 cm². A value over 1.4e-13 cm² passes what s-wave scattering allows at 300 K, so it only shows that the capture is very fast.", "direct_multiphonon_cross_section_at_300_K_cm²": {"HSE06": 4.8e-14, "DD-r²SCAN": 4.6e-13, "HISS": 5e-13, "r²SCAN": 1.3e-14}, "its_range_among_the_hybrids_in_decades": 1.0, "in_HSE06": {"coupling_eV_per_u½Å": 0.092, "coupling_taken_at": "B_Al–S_N(0)", "Sommerfeld_factor_at_300_K": 11.0, "coefficient_at_300_K_cm³_per_s": 1e-06, "cross_section_cm²": {"150 K": 8e-14, "450 K": 4.1e-14}, "its_activation_energy_near_300_K_eV": -0.01}}, "hole_capture": {"reaction": "B_Al–S_N(0) + h⁺ → B_Al–S_N(+1)", "centre": "neutral", "energy_released_eV": {"HSE06": 5.15, "DD-r²SCAN": 5.62, "HISS": 5.71, "r²SCAN": 4.5}, "barrier_on_the_curves_eV": {"HSE06": "over 2.5", "DD-r²SCAN": "over 2.5", "HISS": "over 2.5"}, "Marcus's_barrier_eV": {"DD-r²SCAN": "over 2.5", "HISS": "over 2.5", "r²SCAN": 2.1}, "emitted_light_eV": {"HSE06": 3.51, "DD-r²SCAN": 3.8, "HISS": 3.87, "r²SCAN": 2.84}, "its_width_at_0_K_eV": {"HSE06": 0.81, "DD-r²SCAN": 0.84, "HISS": 0.85, "r²SCAN": 0.81}, "absorbed_light_that_frees_the_carrier_eV": {"DD-r²SCAN": 6.61}, "doubts_on_the_cross_section": "In HSE06 the capture releases over three times its relaxation energy, where one vibration gives far too little, and other routes usually take over.", "direct_multiphonon_cross_section_at_300_K_cm²": {"HSE06": "under 1e-24", "DD-r²SCAN": "under 1e-24", "HISS": "under 1e-24", "r²SCAN": 5e-24}, "in_HSE06": {"coupling_eV_per_u½Å": 0.08, "coupling_taken_at": "B_Al–S_N(+1)", "Sommerfeld_factor_at_300_K": 1.0}}, "agreement_between_methods": {"the_level_lies": {"in the gap's upper half": "HSE06, DD-r²SCAN, HISS and r²SCAN"}, "the_lower_barrier_on_the_curves_is": {"the electron's": "HSE06, DD-r²SCAN, HISS and r²SCAN"}, "the_electron's_capture_is": {"not inverted": "HSE06, HISS and r²SCAN", "inverted": "DD-r²SCAN"}, "the_hole's_capture_is": {"inverted": "HSE06, DD-r²SCAN, HISS and r²SCAN"}, "range_of_λ_among_the_hybrids_as_percent_of_its_mean": 14}, "atoms_in_HSE06": {"orbital_that_takes_the_carrier": "By Löwdin's projections at x = 0.5 and one k-point, which can make like atoms differ, it has 40% on B1 (mostly p), and 4% on the half of the atoms that is furthest from the defect.", "bonds_and_near_distances_that_change_most_Å_from_+1_to_0": ["B1–S1 2.042 → 2.523", "Al3–S1 2.267 → 2.211", "Al2–S1 2.230 → 2.179", "Al1–S1 2.231 → 2.179", "Al5–N4 1.885 → 1.925", "Al6–N2 1.967 → 1.928"], "columns": "atom | place at x = 0, in Å from the defect's middle | move to x = 1, in Å | moments at x = 0 and 1, in μB | Bader charges likewise", "nearest_atoms": ["B1 | 0.83 0.48 0.35 | 0.35 0.20 0.12 | 0.00 0.33 | 2.13 1.63", "S1 | -0.83 -0.48 -0.35 | -0.06 -0.03 0.01 | 0.00 0.02 | -1.59 -1.64", "N1 | 0.63 0.36 1.94 | 0.04 0.02 0.03 | 0.00 0.04 | -2.40 -2.42", "N2 | 2.00 -0.42 -0.27 | 0.03 -0.03 -0.03 | 0.00 0.06 | -2.40 -2.44", "N3 | 0.64 1.94 -0.27 | 0.00 0.04 -0.02 | 0.00 0.06 | -2.39 -2.44", "Al1 | -2.75 0.45 0.31 | -0.01 -0.02 -0.02 | 0.00 0.00 | 2.46 2.46", "Al2 | -0.98 -2.60 0.31 | -0.02 0.01 -0.02 | 0.00 0.00 | 2.46 2.46", "Al3 | -0.99 -0.57 -2.62 | -0.01 -0.01 0.06 | 0.00 0.00 | 2.47 2.47", "Al4 | 3.67 0.36 0.25 | -0.05 0.04 0.03 | 0.00 0.08 | 2.48 2.47", "Al5 | 2.16 3.00 0.24 | 0.01 -0.05 0.03 | 0.00 0.08 | 2.48 2.47", "Al6 | 2.09 -0.53 -2.23 | -0.01 0.00 0.01 | 0.00 0.01 | 2.48 2.48", "N4 | 2.12 4.79 -0.36 | 0.01 -0.01 0.01 | 0.00 0.00 | -2.48 -2.48"]}, "curves_in_HSE06": {"columns": "x | Q in u½Å | the cell's energy in eV above its own minimum, of B_Al–S_N(+1) | of B_Al–S_N(0). Brackets mark a point that the curve leaves out, as one charge's electrons are changing their state there or before it, and a dash one that wasn't obtained.", "points": ["-0.97 | -1.70 | 2.662 | –", "-0.76 | -1.34 | 1.452 | –", "-0.54 | -0.95 | 0.646 | (1.445)", "-0.30 | -0.53 | 0.178 | (0.938)", "0.00 | 0.00 | 0.000 | 0.597", "0.25 | 0.44 | 0.099 | 0.404", "0.50 | 0.88 | 0.376 | 0.222", "0.75 | 1.32 | 0.821 | 0.067", "1.38 | 2.42 | 2.741 | 0.214", "1.62 | 2.85 | 3.801 | 0.623", "1.90 | 3.34 | 5.262 | 1.413", "2.19 | 3.85 | 7.015 | 2.605"]}, "host_crystal": {"primitive_cell_Å": ["3.1071 0.0000 0.0000", "-1.5536 2.6908 0.0000", "0.0000 0.0000 4.9789"], "supercell_matrix": [[-4, 0, 0], [1, -2, 2], [2, 5, 0]], "nearest_image_Å": 12.4, "means_over_directions_in_r²SCAN": {"optical_permittivity": 4.24, "static_permittivity": 8.23, "mean_longitudinal_optical_phonon_meV": 113}, "masses_of_one_band_and_valley_in_HSE06": {"electron": {"density_of_states": 0.3, "harmonic_mean": 0.3}, "hole": {"density_of_states": 1.6, "harmonic_mean": 0.64}}}, "notes_on_the_results": {"notes_with_values_in_HSE06_unless_they_name_another_method": ["B_Al–S_N(0) is never the lowest charge (a negative U), by at least 0.03 eV: +1 and -1 are equal at 5.12 eV from the valence band's edge."]}, "run_times": ["HSE06 relaxation and search for lower electronic states in our DFT code, 3 runs (160 atoms): 18 to 28 s each on one H100.", "HSE06 in our DFT code: both charges' relaxations, the points of both curves, and the searches for lower electronic states (160 atoms): 108 s on one H100.", "HSE06 relaxation of the perfect supercell, and band edges in the primitive cell, in our DFT code (160 atoms): 16 s on one H200.", "HSE06 electron–phonon couplings with the band edges in our DFT code (160 atoms): 74 s on one H100.", "DD-r²SCAN in our DFT code: both charges' relaxations, the points of both curves, and the searches for lower electronic states (160 atoms): 123 s on one H100.", "DD-r²SCAN relaxation of the perfect supercell, and band edges in the primitive cell, in our DFT code (160 atoms): 17 s on one H200.", "HISS in our DFT code: both charges' relaxations, the points of both curves, and the searches for lower electronic states (160 atoms): 148 s on one H100.", "HISS relaxation of the perfect supercell, and band edges in the primitive cell, in our DFT code (160 atoms): 34 s on one H200.", "r²SCAN in our DFT code: both charges' relaxations, the points of both curves, and the searches for lower electronic states (160 atoms): 722 s on 32 vCPUs (Intel Xeon Platinum 8488C).", "r²SCAN relaxation of the perfect supercell, and band edges in the primitive cell, in our DFT code (160 atoms): 12 s on one H200."]}